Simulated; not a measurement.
{"formula": "La2Ti2O7", "space_group": "P2_1", "property": "relaxed structure and ground state", "method": {"name": "BLYP", "program": "dft", "in_general": "The crystal is relaxed with density functional theory in a plane-wave PAW code, using BLYP, a GGA functional, with spin. DFT starts from a learned potential's guess (PET-MAD or PET-OMat) where that lies near the starting structure, and from the starting structure too where the guess goes far. A few collinear magnetic orders are tried wherever a moment survives, and the relaxation keeps the starting symmetry unless such an order lowers it. All this is at 0 K, for perfectly ordered crystals, without zero-point energy, spin–orbit coupling, a Hubbard U or long-range dispersion forces."}, "structure": {"cell": {"a": 7.809, "b": 5.749, "c": 13.5, "beta": 98.3}, "sites": [["La", "2a", 0.1483, -0.0304, 0.0773], ["La", "2a", 0.2286, 0.6003, 0.4092], ["La", "2a", 0.2808, 0.1066, 0.6186], ["La", "2a", 0.3498, 0.5, 0.8848], ["Ti", "2a", 0.0339, 0.5906, 0.6227], ["Ti", "2a", 0.0736, 0.0267, 0.8228], ["Ti", "2a", 0.414, 0.5215, 0.1736], ["Ti", "2a", 0.4724, 0.0925, 0.3762], ["O", "2a", 0.0439, 0.3498, 0.5238], ["O", "2a", 0.0263, 0.9105, 0.6838], ["O", "2a", 0.0842, 0.7704, 0.9024], ["O", "2a", 0.1112, 0.4112, 0.7283], ["O", "2a", 0.1205, 0.2463, 0.9299], ["O", "2a", 0.1735, 0.6225, 0.1916], ["O", "2a", 0.2224, 0.0523, 0.3894], ["O", "2a", 0.2726, 0.6897, 0.5911], ["O", "2a", 0.327, 0.0322, 0.8066], ["O", "2a", 0.3848, 0.2515, 0.1094], ["O", "2a", 0.4034, 0.7357, 0.0625], ["O", "2a", 0.4351, 0.4113, 0.3168], ["O", "2a", 0.4684, 0.3505, 0.5241], ["O", "2a", 0.4978, 0.9109, 0.2714]], "relaxed_in": "BLYP", "starting_structure": "a measured one from the Crystallography Open Database", "before_relaxation": {"space_group": "P2_1", "cell": {"a": 7.8, "b": 5.546, "c": 13.011, "beta": 98.6}, "sites": [["La", "2a", 0.1475, 0, 0.0836], ["La", "2a", 0.2259, 0.587, 0.4007], ["La", "2a", 0.2789, 0.0913, 0.6138], ["La", "2a", 0.3502, 0.5387, 0.8909], ["Ti", "2a", 0.032, 0.5783, 0.6191], ["Ti", "2a", 0.078, 0.0467, 0.8228], ["Ti", "2a", 0.4167, 0.5438, 0.1737], ["Ti", "2a", 0.4729, 0.0815, 0.38], ["O", "2a", 0.03, 0.3173, 0.516], ["O", "2a", 0.033, 0.8813, 0.687], ["O", "2a", 0.089, 0.7873, 0.909], ["O", "2a", 0.098, 0.3723, 0.726], ["O", "2a", 0.121, 0.2633, 0.932], ["O", "2a", 0.175, 0.6203, 0.2], ["O", "2a", 0.224, 0.0423, 0.391], ["O", "2a", 0.275, 0.6433, 0.59], ["O", "2a", 0.327, 0.0183, 0.812], ["O", "2a", 0.387, 0.2723, 0.102], ["O", "2a", 0.401, 0.7523, 0.06], ["O", "2a", 0.441, 0.3863, 0.311], ["O", "2a", 0.479, 0.3153, 0.52], ["O", "2a", 0.483, 0.8783, 0.271]]}}, "values": {"volume_Å3_per_atom": 13.63, "density_g_per_cm3": 5.38, "formation_energy_eV_per_atom": -3.469, "band_gap_eV": 3.01, "least_direct_gap_eV": 3.02, "magnetic_order": "none"}, "measured": ["Measured at an unlisted temperature: a = 7.800 Å, b = 5.546 Å, c = 13.011 Å and β = 98.60° (Gasperin, Acta Crystallographica B, 1975; COD 1001022). The relaxed volume is 7.8% larger. In the measured cell, the relaxed fractional coordinates put every atom within 0.27 Å of its measured place."], "notes_on_the_results": {"notes": ["Relaxed La₂Ti₂O₇: space group P2_1, 44 atoms in the primitive cell, 13.63 Å³ per atom, 5.38 g/cm³", "Neighbours: La1 has 7 O at 2.44 to 2.61 Å [2 more O at 3.52 to 3.56 Å]. La2 and La3 have 9 O at 2.42 to 3.08 Å [more O from 3.16 Å]. La4 has 10 O (8 at 2.45 to 2.89 and 2 at 3.23 to 3.33 Å). Ti1, Ti2 and Ti4 have 6 O (5 at 1.79 to 2.05 and 1 at 2.48 to 2.59 Å). Ti3 has 5 O at 1.78 to 2.02 Å [TiO₅ square pyramid; 1 more O at 2.63 Å]. O1 and O13 have 2 Ti (1 at 1.93 to 1.94 and 1 at 2.48 to 2.49 Å) and 3 La at 2.51 to 2.82 Å. O2, O8 and O12 have 2 Ti at 1.98 to 2.05 Å (131 to 140° apart) and 2 La at 2.42 to 2.55 Å. O3, O5 and O11 have 1 Ti at 1.82 to 1.93 Å and 3 La at 2.44 to 2.73 Å. O4 has 2 Ti at 1.79 and 2.59 Å and 2 La at 2.66 and 2.75 Å. O6 has 2 Ti at 1.99 and 2.01 Å (145° apart) and 2 La at 2.51 and 2.91 Å. O7 has 2 Ti at 2.00 Å (164° apart) and 3 La (1 at 2.61, 1 at 3.08 and 1 at 3.16 Å). O9 has 2 Ti at 2.00 and 2.02 Å (166° apart) and 3 La (1 at 2.55, 1 at 2.89 and 1 at 3.23 Å). O10 and O14 have 1 Ti at 1.78 to 1.79 Å and 2 La at 2.45 to 2.74 Å. The shortest La–Ti distance is 3.39 Å, Ti–Ti 3.66 Å and La–La 3.88 Å.", "Formation energy: −3.469 eV per atom, from double hcp La (space group P6_3/mmc), hcp Ti (space group P6_3/mmc) and O₂ molecules.", "Magnetism: no moments survive from a start with parallel spins.", "Band gap (BLYP): 3.01 eV, indirect, from a point near k = (0.24, 0.43, 0.22) to Γ. The least direct gap is 3.02 eV, at Γ. Here k is in the reciprocal axes of the conventional cell."]}, "run_times": {"this_calculation": ["The learned potential PET-MAD, first guess at the structure, which DFT may not use (44 atoms): 22 s on 4 vCPUs (AMD EPYC).", "BLYP single point, 2 runs (44 atoms): 23 s (18 k-points, spin-polarised) and 31 s (80 k-points) on 16 vCPUs.", "BLYP relaxation (44 atoms, 18 k-points, 9 steps): 29 s on 16 vCPUs (AMD EPYC).", "BLYP single point with band energies, 3 runs (44 atoms, 18 k-points): from 12 s (bands at 12 k-points) to 71 s (bands at 89 k-points) on 16 vCPUs, summing to 1.9 min.", "Together these used 54 vCPU-minutes."]}}